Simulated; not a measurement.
{"formula": "Hf3ZrFe4", "space_group": "P4/mmm", "property": "magnetic moments under pressure", "method": {"name": "r²SCAN, from cells of slightly less and more volume with the shape and atoms relaxed, at 0 K", "program": "dft", "known_error": "In our tests of r²SCAN on three strongly magnetic metals, the net moment's fall with pressure was within 12% of the measured one in two of them, but three times too small in YFe₂, and in 29 crystals whose d ln m/d ln V was 1 or more, another meta-GGA found no magnetic order in half, and typically differed by a factor of two in the rest."}, "notes": ["The values leave out spin–orbit coupling.", "The remaining notes are on the crystal's structure and ground state.", "r²SCAN puts the magnetic metals Cr, Fe and Co too low in energy beside many of their compounds, so one that has been made can seem unstable, most of all where that element is among its competing phases.", "r²SCAN can give a metal moments that are too large, or that the real one lacks, and can choose the wrong order."], "structure": {"cell": {"a": 3.158, "c": 12.486}, "sites": [["Hf", "1a", 0, 0, 0], ["Hf", "2g", 0, 0, 0.2488], ["Zr", "1b", 0, 0, 0.5], ["Fe", "2h", 0.5, 0.5, 0.1244], ["Fe", "2h", 0.5, 0.5, 0.3732]], "relaxed_in": "r²SCAN", "starting_structure": "a calculated one from the Alexandria database"}, "values": {"log_moment_slope_with_log_volume": 4.88, "hydrostatic_bulk_modulus_GPa": 145}, "ground_state": {"method": "r²SCAN", "program": "dft", "energy_above_hull_meV_per_atom": 95, "magnetic_order": "antiferromagnetic"}, "notes_on_the_results": {"notes": ["With 2% less and more volume (steps of 0.02 in ln V), and the shape and atoms relaxed, in the same magnetic order, the pressure changes by +3.08 and −2.73 GPa, which is a bulk modulus of 145 GPa. Each 1% of volume changes a by 0.34% and c by 0.32%.", "The integral of the spin density's size, which is 0.70 μB per atom, changes by −9.28% when squeezed and by +10.26% when stretched, so d ln m/d ln V is 4.88."]}, "run_times": {"this_property": ["r²SCAN relaxation in a fixed cell, 5 runs (8 atoms, 676 k-points, spin-polarised): from 21 s (2 steps) to 71 s (3 steps) on 16 vCPUs, summing to 3.5 min."]}}